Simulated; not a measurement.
{"formula": "LiAgGaBr5", "space_group": "C2/c", "property": "relaxed structure and formation energy", "method": {"name": "r²SCAN+rVV10", "program": "dft", "known_error": "On layered crystals in our tests, it missed measured formation enthalpies by 0.08 eV per atom and volumes by 1.9% on average. Its competing phases and elements may have used any of our builds. Put on one zero, their energies agreed within 0.13 meV per atom in nine of ten, but about one magnetic run in fifty ended in another state."}, "notes": ["A learned potential took the relaxation's first steps, and DFT finished it. No distortion of lower symmetry was looked for, except any that an order of spins or orbitals brings, so the crystal may be unstable against one.", "The hull is built from a list of measured and predicted phases of these elements, in the same method. Most of those were relaxed by a learned potential and then loosely by DFT, which in a few left the potential's cell as it was.", "In our tests the cohesive energies of 22 transition metals missed by 0.4 eV per atom on average, and a compound carries its elements' errors in proportion.", "A label such as Br1 counts that element's sites, in the structure's order.", "The formation energy is relative to bcc Li, fcc Ag, α-Ga and solid Br₂.", "Our list of phases has no other structure of this formula, so none was compared.", "r²SCAN+rVV10 puts Cu's and Ag's filled d levels too high, so such a compound's gap is typically 1 to 2 eV too narrow, and can close."], "structure": {"cell": {"a": 9.756, "b": 10.775, "c": 9.384, "beta": 114.18}, "sites": [["Li", "4a", 0, 0, 0], ["Ag", "4e", 0, 0.3347, 0.25], ["Ga", "4e", 0, 0.6638, 0.25], ["Br", "4e", 0, 0.0952, 0.25], ["Br", "8f", 0.1346, 0.2163, 0.6463], ["Br", "8f", 0.1655, 0.4689, 0.9435]], "relaxed_in": "r²SCAN+rVV10", "before_relaxation": {"source": "a calculated one from the Alexandria database", "space_group": "C2/c", "cell": {"a": 10.9, "b": 10.773, "c": 9.8, "beta": 115.51}, "sites": [["Li", "4a", 0, 0, 0], ["Ag", "4e", 0, 0.3305, 0.25], ["Ga", "4e", 0, 0.6613, 0.25], ["Br", "4e", 0, 0.0921, 0.25], ["Br", "8f", 0.1165, 0.2181, 0.6435], ["Br", "8f", 0.1583, 0.477, 0.9308]]}}, "values": {"formation_energy_eV_per_atom": -0.966, "energy_above_hull_meV_per_atom": 59, "cohesive_energy_eV_per_atom": 2.87, "band_gap_eV": 3.1, "gap_is_direct": false, "least_direct_gap_eV": 3.11, "density_g_per_cm3": 4.31, "volume_Å3_per_atom": 28.12, "magnetic_order": "none", "dimensions_of_bonding": 2, "is_polar": false, "nearest_neighbours_Å": {"Ga–Br": 2.32, "Li–Br": 2.56, "Ag–Br": 2.58}, "neighbours": {"Li": "6 Br (2 at 2.56, 2 at 2.75 and 2 at 3.10 Å) [LiBr₆ octahedron, uneven bonds, angles 76 to 104°]", "Ag": "5 Br (1 at 2.58, 2 at 2.83 and 2 at 3.33 Å) [2 more Br at 3.63 Å]", "Ga": "4 Br (2 at 2.32 and 2 at 2.36 Å) [GaBr₄ tetrahedron, angles 105 to 112°]", "Br1": "2 Li at 2.56 Å and 1 Ag at 2.58 Å", "Br2": "1 Ga at 2.32 Å, 1 Li at 2.75 Å and 1 Ag at 3.33 Å", "Br3": "1 Ga at 2.36 Å, 1 Ag at 2.83 Å and 1 Li at 3.10 Å"}, "shortest_distances_of_other_pairs_Å": {"Ag–Ga": 3.55}, "lowest_mixture_of_other_formulas": [{"formula": "LiGaBr4", "space_group": "P2_1/c", "share_of_atoms": 0.75, "formation_energy_eV_per_atom": -1.222, "structure_is_from": "the Materials Project"}, {"formula": "AgBr", "space_group": "Fm-3m", "share_of_atoms": 0.25, "formation_energy_eV_per_atom": -0.436, "structure_is_from": "the Materials Project"}], "energy_above_that_mixture_meV_per_atom": 59}, "notes_on_the_results": {"notes": ["Through its 6 Br, Li shares edges with 2 Ag, and corners with 2 Li (Li–Br–Li 133°), 2 Ag and 4 Ga. Through its 5 Br, Ag shares edges with 2 Li and 1 Ga, and corners with 2 Li and 2 Ga. Through its 4 Br, Ga shares an edge with 1 Ag, and corners with 4 Li and 2 Ag.", "The strongest bonds, judged by their lengths, form layers, and the shortest contact between those is Li–Br at 3.10 Å.", "No moments survive from a start with parallel spins.", "The band gap is indirect, from a point near k = (0.47, 0, −0.39) to Γ. The least direct gap lies at Γ. Here k is in the reciprocal axes of the conventional cell."]}, "run_times": {"relaxation_and_ground_state": ["The learned potential PET-MAD, first guess at the structure, which DFT may not use (16 atoms): 19 s on 4 vCPUs (AMD EPYC).", "r²SCAN+rVV10 single point (16 atoms, 3×3×3 k-mesh, spin-polarised): 5 s on 16 vCPUs (AMD EPYC).", "r²SCAN+rVV10 relaxation, 2 runs (16 atoms): 15 s (100 k-points, 2 steps) and 17 s (3×3×3 k-mesh, 8 steps) on 16 vCPUs (Intel Xeon).", "r²SCAN+rVV10 single point with band energies, 3 runs (16 atoms, 30 k-points): from 4 s (bands at 16 k-points) to 13 s (bands at 44 k-points) on 16 vCPUs, summing to 21 s.", "Together these used 17 vCPU-minutes."]}}